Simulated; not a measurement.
{"formula": "Ba2InSbO6", "space_group": "Fm-3m", "property": "band gap under pressure", "method": {"name": "r²SCAN, from cells of slightly less and more volume with the shape and atoms relaxed, at 0 K", "program": "dft", "known_error": "In our tests of r²SCAN on nine mostly stiff crystals without moments, the gap's dE/d ln V was on average 1.0 eV from the measured one and its dE/dP 7 meV per GPa, though a soft crystal's error per GPa can be many times that."}, "notes": ["The slopes leave out spin–orbit coupling, which can change them.", "The remaining notes are on the crystal's structure and ground state.", "The gap of an oxide of Zn, Cd, In or tetravalent Sn in r²SCAN is often half the real one."], "structure": {"cell": {"a": 8.291}, "sites": [["Ba", "8c", 0.25, 0.25, 0.25], ["In", "4a", 0, 0, 0], ["Sb", "4b", 0.5, 0.5, 0.5], ["O", "24e", 0.26, 0, 0]], "relaxed_in": "r²SCAN", "starting_structure": "a calculated one from the Materials Cloud three-dimensional crystals database, as copied in the data set Massive Atomic Diversity"}, "values": {"gap_slope_with_pressure_meV_per_GPa": 79.3, "gap_slope_with_log_volume_eV": -11.9, "least_direct_gap_slope_with_log_volume_eV": -11.9, "hydrostatic_bulk_modulus_GPa": 149}, "ground_state": {"method": "r²SCAN", "program": "dft", "energy_above_hull_meV_per_atom": 0, "band_gap_eV": 1.66, "band_gap_with_spin_orbit_eV": 1.66, "magnetic_order": "none"}, "notes_on_the_results": {"notes": ["With 2% less and more volume (steps of 0.02 in ln V), and the shape and atoms relaxed, the pressure changes by +3.13 and −2.85 GPa, which is a bulk modulus of 149 GPa.", "The r²SCAN gap changes by +240 meV when squeezed and by −234 meV when stretched, so dE/d ln V is −11.85 eV and dE/dP is 79.3 meV per GPa.", "The gap stays direct, so the least direct gap has nearly the same slope."]}, "run_times": {"this_property": ["r²SCAN relaxation in a fixed cell, 3 runs (10 atoms, 7×7×7 k-mesh): from 4 s (1 step) to 7 s (2 steps) on 4 vCPUs (AMD EPYC), summing to 18 s.", "r²SCAN single point with band energies, 3 runs (10 atoms, 4×4×4 k-mesh, bands at 22 k-points): 2 to 6 s each on 4 vCPUs (AMD EPYC), summing to 10 s.", "Together these used 1.9 vCPU-minutes."]}}